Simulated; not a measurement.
{"formula": "Ag2VO2(AsO4)", "space_group": "P-1", "property": "spin–orbit splittings at the band edges", "method": {"name": "r²SCAN with spin–orbit coupling", "program": "dft", "known_error": "In our tests on 11 semiconductors with no atom heavier than tellurium, r²SCAN's split-off energies were typically 5% under the measured ones (in Carrier and Wei, arXiv:cond-mat/0403409), while its gaps are usually too narrow, and its spin splittings have had only one test against measurement (Sakano et al., arXiv:1205.3005)."}, "notes": ["The bands, and so the gap, were made self-consistent with spin–orbit coupling, with no atom moved.", "The crystal has an inversion, which with time reversal keeps every level twofold, so no band's spins are split.", "Coordinates of k are in the reciprocal axes of the conventional cell.", "The remaining notes are on the crystal's structure and ground state.", "A crystal with this formula and space group has been made, but this one began from another, predicted structure, and needn't have the same arrangement of atoms.", "r²SCAN puts Cu's and Ag's filled d levels too high, so such a compound's gap is typically 0.8 to 1.5 eV too narrow, and can close."], "structure": {"cell": {"a": 6.376, "b": 6.423, "c": 7.098, "alpha": 64.15, "beta": 87.3, "gamma": 89.47}, "sites": [["Ag", "2i", 0.0954, 0.3133, 0.3485], ["Ag", "2i", 0.1151, 0.89, 0.2106], ["V", "2i", 0.42, 0.8804, 0.7296], ["As", "2i", 0.3503, 0.3461, 0.8094], ["O", "2i", 0.119, 0.3963, 0.6927], ["O", "2i", 0.2314, 0.7896, 0.9083], ["O", "2i", 0.2952, 0.0022, 0.5001], ["O", "2i", 0.3115, 0.2258, 0.0741], ["O", "2i", 0.4947, 0.5925, 0.7201], ["O", "2i", 0.4966, 0.1653, 0.7421]], "relaxed_in": "r²SCAN", "starting_structure": "a calculated one from the Alexandria database"}, "values": {"r²SCAN_gap_without_the_coupling_eV": 1.7, "r²SCAN_gap_with_the_coupling_eV": 1.67, "valence_top_at": "near k = (0.32, 0.27, −0.18)", "conduction_bottom_at": "near k = (−0.14, 0.43, 0.18)", "valence_spin_splitting_meV": 0, "valence_spin_splitting_coefficient_α_eV_Å": 0, "conduction_spin_splitting_meV": 0, "conduction_spin_splitting_coefficient_α_eV_Å": 0}, "ground_state": {"method": "r²SCAN", "program": "dft", "energy_above_hull_meV_per_atom": 1, "magnetic_order": "none"}, "notes_on_the_results": {"notes": ["Without the coupling, neither edge is a threefold level that lies clear of the other bands, so no split-off energy is given."]}, "run_times": {"this_property": ["r²SCAN+SOC single point with band energies (20 atoms, 36 k-points, with a search for the band edges over many further k-points): 26 s on 16 vCPUs (AMD EPYC)."]}}